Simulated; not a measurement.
{"material": "amorphous SiO₂/largely crystalline HfO₂ with an oxide layer of 75% Tc and 25% B", "family": "dipole layers between amorphous silica and largely crystalline hafnia", "design": {"dopant": "B", "codopant": "Tc", "share": 75}, "added_cations_1e14_per_cm2": {"B": 1.81, "Tc": 5.44}, "method": "Learned potentials made this structure. NEP89 quenched the two films, and PET-MAD relaxed them, and then, with every mass set to 25 u, melted the middle of the stack at 5000 K, held it at 3200 K for 4.5 ps, cooled it to 1400 K in 9 ps and then to 100 K, and relaxed it. r²SCAN at 500 eV (PAW, Γ point, dipole correction) then relaxed it for up to 12 steps, towards 0.12 eV/Å. Atoms tagged 0 stayed where the potentials put them, and those tagged 2 moved as one body. The undoped stacks' and crystalline oxides' values were calculated beforehand in the DFT code, with the same PAW files. A threshold shift is the vacuum step of a blank, which is the same stack with a layer of HfO₂, less this stack's. In trials with Tc alone, no chain of bonds joined the silica to the hafnia in 8 of 11 cells. The shift of such a cell is that of two separate faces with the oxide between them, and not of a bonded gate stack.", "check_against_measurements": "This method missed its check: for six elements, differences between mean shifts were 0.32 V off, where 0.25 was allowed and predicting no change gives 0.44. That supports a large change's direction, and not its size. The other quantities are unchecked. No measured shift was compared for B. No measured shift was compared for Tc.", "limits": "There is no silicon channel, gate metal or fixed charge, and the layer was put at the interface by hand. The potentials have no explicit long-range electrostatics. PET-MAD's energies favour large dipoles more than r²SCAN's do, so it probably exaggerates differences between layers. The slab's free faces can set its gap. The melt's height is fixed by an assumed volume for each oxide, which the added thickness mostly repeats.", "note": "This is one small glass. Its step scatters from glass to glass by 0.6 to 1.2 V, depending on the layer, so only the mean of many is a prediction. A state's shares are as the DFT code divides it among the atoms, and another division would give other shares.", "zero_of_the_shifts": "The blank only adds HfO₂ to HfO₂, which should shift nothing, yet its vacuum step lies 0.26 ± 0.05 V from that of the stack with no layer, for an unknown cause. So the zero of these shifts is unsure by about that much, and those from the blank were mostly more negative than the measured ones.", "r2SCAN": {"vacuum_step_hafnia_less_silica_eV": -0.055, "slab_gap_eV": 0.764, "highest_filled_state_shares": {"O": 0.94, "Si": 0.0, "Hf": 0.05, "Tc": 0.01, "B": 0.0}, "lowest_empty_state_shares": {"O": 0.5, "Si": 0.0, "Hf": 0.0, "Tc": 0.49, "B": 0.02}, "threshold_shift_V": -1.116, "largest_force_left_eV_per_angstrom": 0.223, "dopants": {"B": {"effective_coordination_number": 2.73, "oxygen_bond_angstrom": 1.35, "share_of_its_oxygens_on_Si": 0.33, "share_of_its_oxygens_on_Hf": 0.33}, "Tc": {"effective_coordination_number": 3.78, "oxygen_bond_angstrom": 1.714, "share_of_its_oxygens_on_Si": 0.0, "share_of_its_oxygens_on_Hf": 0.38}}, "Si_O_Si_bridges": 47, "oxygens_on_one_Si": 2, "O_O_bonds": 0}, "structure_from_the_learned_potentials": {"cell_angstrom": [10.5, 10.5, 31.0], "elements": "O O O O O Si Si O O O O O O O Si O O Si O O O Si Si Si Si O O Si O O O Si O Si O O O O O O O Si O O O Si O Si O O Si Si O O Si O Si O O Si Si O O O Si O Si O O Si O Si Hf Hf Hf Hf Hf O O O O Hf O O Hf O Hf Hf Hf O O O O Hf O Hf O O O O O O O O O O O O O O O Hf Hf O Hf O Hf O O O Hf O Hf O O O O Hf O Hf O Hf Hf Hf O O O O O O O O O Hf O O O O O O O Tc O Tc O O O Tc O O O O O Tc Tc O O B B Tc O O O O O O", "tags": "11101111001111100001111010001011000001101101100001000001001011000110000121212121212221212211122211122221221121121221221211112211111121221221221111111111111111111111111111111111", "positions_angstrom": [[3.184, 9.062, 12.4], [2.618, 7.635, 10.302], [2.075, 4.726, 9.863], [6.349, 4.383, 5.541], [7.123, 8.853, 9.218], [3.63, 7.731, 11.596], [1.594, 4.453, 11.379], [5.144, 7.674, 11.08], [3.03, 7.819, 5.893], [0.044, 4.913, 8.272], [10.268, 0.263, 9.767], [7.915, 3.638, 11.822], [4.026, 7.719, 17.368], [5.887, 5.141, 11.251], [2.384, 10.3, 11.73], [4.617, 9.996, 6.062], [5.6, 1.878, 5.547], [1.66, 4.864, 8.328], [2.139, 3.711, 7.296], [1.42, 5.746, 12.361], [8.644, 9.631, 11.499], [6.41, 3.61, 11.235], [2.473, 8.857, 9.198], [7.954, 4.515, 5.806], [6.247, 6.574, 10.634], [3.749, 8.804, 8.242], [10.024, 2.492, 7.227], [2.183, 3.877, 5.675], [6.448, 2.951, 9.748], [4.959, 3.397, 7.621], [0.8, 10.255, 12.132], [9.275, 3.032, 11.188], [3.728, 3.622, 5.245], [8.817, 10.15, 5.942], [9.662, 0.844, 5.21], [1.021, 2.878, 5.079], [1.15, 9.013, 8.24], [5.314, 2.755, 12.081], [6.303, 6.431, 9.018], [2.187, 6.271, 7.733], [0.129, 3.834, 11.49], [3.839, 2.399, 11.489], [5.723, 0.973, 8.02], [9.604, 8.266, 9.563], [2.523, 10.192, 10.117], [6.803, 7.678, 8.092], [1.872, 5.429, 5.266], [10.202, 9.527, 8.724], [5.679, 7.827, 6.923], [3.187, 1.108, 12.185], [5.149, 3.364, 5.993], [10.038, 2.383, 5.599], [9.385, 9.998, 7.443], [8.171, 4.303, 7.421], [5.798, 0.552, 6.438], [4.011, 2.206, 9.862], [9.48, 3.697, 8.169], [8.848, 3.365, 5.059], [9.426, 1.581, 11.856], [4.233, 8.568, 6.728], [8.233, 8.497, 10.405], [9.141, 3.046, 9.585], [7.244, 10.468, 6.058], [8.555, 5.945, 5.289], [9.135, 7.288, 6.008], [2.806, 3.567, 11.943], [5.27, 2.342, 8.811], [8.223, 7.359, 7.367], [0.26, 7.228, 6.186], [1.817, 6.752, 6.221], [8.934, 8.699, 5.207], [9.919, 0.149, 11.352], [0.904, 1.322, 25.504], [4.895, 4.934, 21.87], [3.498, 3.072, 24.42], [0.021, 8.319, 21.825], [8.746, 6.572, 24.396], [3.666, 3.215, 22.294], [2.382, 4.821, 24.124], [3.859, 6.628, 22.291], [7.627, 4.823, 24.112], [2.602, 10.253, 20.708], [4.869, 3.076, 25.893], [7.311, 10.066, 25.93], [6.163, 1.321, 25.516], [9.006, 10.044, 22.313], [3.499, 6.574, 24.417], [7.785, 3.129, 20.57], [8.744, 10.072, 24.395], [2.055, 3.07, 25.941], [8.067, 9.897, 18.399], [6.288, 6.319, 21.588], [5.053, 2.568, 18.133], [6.164, 4.822, 25.513], [10.113, 3.072, 25.871], [0.908, 4.82, 25.506], [6.782, 4.072, 16.843], [8.501, 2.739, 18.627], [2.972, 0.21, 18.362], [4.908, 1.328, 23.934], [4.909, 8.322, 23.933], [7.312, 6.572, 25.927], [2.054, 6.572, 25.933], [3.738, 8.539, 20.026], [7.628, 8.322, 24.109], [10.156, 1.326, 23.915], [6.823, 1.304, 20.379], [8.879, 2.617, 22.139], [10.156, 8.326, 23.917], [10.332, 5.899, 16.644], [1.597, 8.75, 17.462], [6.165, 8.32, 25.511], [7.969, 6.64, 20.347], [7.312, 3.073, 25.929], [0.907, 8.323, 25.504], [1.145, 10.076, 22.16], [3.497, 10.075, 24.416], [4.868, 10.075, 25.888], [0.364, 0.747, 17.532], [2.053, 10.073, 25.937], [10.19, 9.535, 18.624], [1.287, 4.605, 20.223], [5.313, 1.364, 21.842], [6.661, 8.35, 20.35], [10.114, 6.573, 25.871], [4.868, 6.574, 25.893], [9.543, 0.49, 20.068], [5.14, 8.254, 21.755], [1.065, 6.701, 21.924], [2.394, 3.072, 20.63], [8.901, 4.803, 20.748], [0.136, 4.96, 21.775], [8.745, 3.073, 24.397], [10.433, 1.231, 21.802], [2.38, 1.324, 24.121], [10.156, 4.82, 23.919], [4.427, 5.124, 17.275], [2.383, 8.326, 24.123], [4.906, 4.827, 23.934], [1.182, 8.924, 19.895], [10.112, 10.078, 25.87], [7.627, 1.322, 24.118], [6.201, 3.297, 21.817], [7.772, 10.028, 20.678], [10.454, 4.392, 14.333], [6.833, 9.099, 15.853], [9.228, 2.986, 15.923], [7.684, 7.164, 11.142], [3.902, 1.376, 20.488], [6.646, 4.711, 19.412], [8.969, 6.816, 22.193], [5.191, 4.213, 18.441], [8.998, 6.128, 18.596], [2.786, 7.954, 18.462], [9.722, 6.992, 14.136], [2.223, 2.915, 18.267], [2.197, 6.422, 18.743], [6.741, 9.004, 17.521], [6.252, 10.048, 22.106], [2.015, 6.342, 14.563], [3.563, 6.579, 12.749], [9.222, 8.348, 20.169], [9.651, 8.068, 17.342], [0.233, 5.923, 14.912], [7.931, 2.767, 16.964], [1.381, 1.355, 20.28], [5.366, 9.814, 18.058], [2.367, 6.209, 13.226], [9.588, 6.755, 17.615], [2.02, 1.37, 17.528], [4.115, 4.403, 19.939], [0.971, 3.038, 22.138], [2.535, 1.497, 15.943], [7.177, 1.32, 16.561], [6.71, 7.347, 17.941], [3.808, 9.947, 22.28]]}, "structure_after_r2SCAN": {"cell_angstrom": [10.5, 10.5, 31.0], "elements": "O O O O O Si Si O O O O O O O Si O O Si O O O Si Si Si Si O O Si O O O Si O Si O O O O O O O Si O O O Si O Si O O Si Si O O Si O Si O O Si Si O O O Si O Si O O Si O Si Hf Hf Hf Hf Hf O O O O Hf O O Hf O Hf Hf Hf O O O O Hf O Hf O O O O O O O O O O O O O O O Hf Hf O Hf O Hf O O O Hf O Hf O O O O Hf O Hf O Hf Hf Hf O O O O O O O O O Hf O O O O O O O Tc O Tc O O O Tc O O O O O Tc Tc O O B B Tc O O O O O O", "tags": "11101111001111100001111010001011000001101101100001000001001011000110000121212121212221212211122211122221221121121221221211112211111121221221221111111111111111111111111111111111", "positions_angstrom": [[3.275, 9.193, 12.352], [2.576, 7.703, 10.335], [2.102, 4.691, 9.84], [6.349, 4.383, 5.541], [7.126, 8.846, 9.224], [3.558, 7.766, 11.659], [1.646, 4.386, 11.352], [5.072, 7.538, 11.191], [3.03, 7.819, 5.893], [0.044, 4.913, 8.272], [10.241, 0.243, 9.78], [8.007, 3.666, 11.796], [3.897, 7.46, 17.48], [5.914, 5.072, 11.218], [2.399, 10.38, 11.699], [4.617, 9.996, 6.062], [5.6, 1.878, 5.547], [1.66, 4.864, 8.328], [2.139, 3.711, 7.296], [1.237, 5.692, 12.228], [8.682, 9.528, 11.526], [6.495, 3.569, 11.227], [2.473, 8.897, 9.203], [7.954, 4.515, 5.806], [6.211, 6.532, 10.644], [3.749, 8.804, 8.242], [10.024, 2.492, 7.227], [2.183, 3.877, 5.675], [6.514, 2.915, 9.731], [4.959, 3.397, 7.621], [0.819, 10.263, 12.113], [9.334, 2.956, 11.186], [3.728, 3.622, 5.245], [8.817, 10.15, 5.942], [9.662, 0.844, 5.21], [1.021, 2.878, 5.079], [1.15, 9.013, 8.24], [5.414, 2.695, 12.079], [6.253, 6.452, 9.02], [2.187, 6.271, 7.733], [0.319, 3.504, 11.469], [3.91, 2.464, 11.505], [5.723, 0.973, 8.02], [9.606, 8.243, 9.538], [2.526, 10.259, 10.082], [6.803, 7.678, 8.092], [1.872, 5.429, 5.266], [10.202, 9.527, 8.724], [5.679, 7.827, 6.923], [3.114, 1.234, 12.158], [5.149, 3.364, 5.993], [10.038, 2.383, 5.599], [9.385, 9.998, 7.443], [8.171, 4.303, 7.421], [5.798, 0.552, 6.438], [4.056, 2.25, 9.877], [9.48, 3.697, 8.169], [8.848, 3.365, 5.059], [9.304, 1.496, 11.846], [4.233, 8.568, 6.728], [8.242, 8.448, 10.399], [9.181, 3.044, 9.587], [7.244, 10.468, 6.058], [8.555, 5.945, 5.289], [9.135, 7.288, 6.008], [2.981, 3.723, 11.95], [5.299, 2.35, 8.813], [8.223, 7.359, 7.367], [0.26, 7.228, 6.186], [1.817, 6.752, 6.221], [8.934, 8.699, 5.207], [9.906, 0.098, 11.37], [0.902, 0.719, 25.596], [4.875, 4.33, 21.988], [3.497, 2.469, 24.511], [0.007, 7.714, 21.932], [8.745, 5.969, 24.487], [3.686, 2.598, 22.369], [2.38, 4.218, 24.215], [3.846, 6.022, 22.376], [7.625, 4.22, 24.203], [2.6, 9.65, 20.818], [4.868, 2.473, 25.984], [7.31, 9.463, 26.021], [6.162, 0.718, 25.607], [8.973, 9.445, 22.378], [3.498, 5.971, 24.508], [7.804, 2.538, 20.672], [8.743, 9.469, 24.486], [2.054, 2.467, 26.032], [7.962, 9.464, 18.475], [6.27, 5.72, 21.686], [5.128, 2.115, 18.032], [6.162, 4.219, 25.604], [10.112, 2.469, 25.962], [0.906, 4.216, 25.597], [6.996, 3.658, 16.874], [8.544, 2.211, 18.713], [2.925, -0.56, 18.47], [4.907, 0.725, 24.025], [4.907, 7.719, 24.024], [7.311, 5.969, 26.018], [2.052, 5.969, 26.024], [3.702, 7.941, 20.161], [7.626, 7.718, 24.2], [10.154, 0.722, 24.006], [6.824, 0.736, 20.49], [8.909, 2.07, 22.227], [10.155, 7.723, 24.008], [9.894, 5.549, 16.518], [1.304, 8.025, 17.579], [6.164, 7.716, 25.602], [7.947, 6.066, 20.504], [7.31, 2.47, 26.02], [0.906, 7.72, 25.595], [1.128, 9.464, 22.26], [3.495, 9.472, 24.507], [4.866, 9.472, 25.979], [0.375, 0.166, 17.608], [2.051, 9.47, 26.028], [10.103, 8.984, 18.72], [1.296, 3.981, 20.301], [5.301, 0.775, 21.928], [6.611, 7.717, 20.353], [10.113, 5.97, 25.962], [4.866, 5.971, 25.984], [9.521, -0.091, 20.149], [5.102, 7.647, 21.811], [1.031, 6.085, 22.018], [2.383, 2.437, 20.72], [8.931, 4.234, 20.76], [0.138, 4.325, 21.853], [8.743, 2.47, 24.488], [10.423, 0.611, 21.898], [2.379, 0.721, 24.212], [10.154, 4.217, 24.01], [4.598, 4.771, 17.42], [2.381, 7.723, 24.214], [4.905, 4.224, 24.024], [1.175, 8.34, 19.971], [10.11, 9.475, 25.961], [7.626, 0.718, 24.209], [6.212, 2.734, 21.884], [7.714, 9.419, 20.714], [9.883, 4.449, 14.011], [7.51, 8.918, 15.527], [9.604, 2.799, 16.15], [7.661, 7.121, 11.116], [3.91, 0.764, 20.549], [6.654, 4.142, 19.486], [8.946, 6.234, 22.294], [5.205, 3.703, 18.547], [8.657, 5.689, 18.56], [2.643, 7.43, 18.577], [9.23, 7.032, 14.232], [2.324, 2.202, 18.349], [2.33, 5.813, 18.819], [6.904, 8.802, 17.099], [6.223, 9.432, 22.138], [1.496, 6.325, 14.479], [3.234, 6.723, 12.867], [9.212, 7.763, 20.238], [9.319, 7.676, 17.342], [-0.264, 5.854, 14.822], [8.198, 2.424, 17.003], [1.366, 0.734, 20.372], [5.465, 9.667, 17.19], [2.022, 6.25, 13.189], [9.184, 6.378, 17.597], [2.062, 0.67, 17.613], [4.106, 3.791, 19.994], [0.998, 2.414, 22.24], [2.592, 0.748, 16.035], [7.563, 0.997, 16.379], [6.53, 7.184, 17.386], [3.804, 9.375, 22.384]]}, "run_times": ["melt and quench of 2 cells with the learned potential PET-MAD, 64 runs (176 atoms): 3,810 to 7,221 s each on 4 vCPUs (AMD EPYC).", "r²SCAN relaxation, 127 runs (176 atoms): 197 to 989 s each on 16 vCPUs (AMD EPYC, Intel Xeon).", "HSE06 single point, 3 runs (176 atoms): 1,290 to 1,454 s each on 16 vCPUs (AMD EPYC, Intel Xeon)."]}